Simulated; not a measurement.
{"formula": "BaPdIn", "space_group": "Pbcm", "property": "orbital make-up of the electronic states", "method": {"name": "r²SCAN, with Löwdin's projections of the states", "program": "our DFT code", "known_error": "In our tests on 61 crystals, our DFT code and VASP agreed within 0.05 eV on a centre and 1 point on a share nine times in ten, but another choice of orbitals often changes a share by 10 to 60% of itself, and typically moves a centre by 0.1 eV, or by 0.3 for an early metal's d and 0.7 for a metal's p."}, "notes": ["Our DFT code projects the states on free atoms' orbitals, made orthogonal by Löwdin's method, and our own script averages over energy, so counts and shares are approximate.", "A shell's centre is the mean energy of the middle 80% of its filled states, over all its element's atoms, and its marks are the means around their 10% and 90% points. Its count includes its share of the bonds, so a formally empty shell has one too.", "Energies are from the Fermi level, and states are counted down to −12 eV, or −17 for Ba 5p, In 5s and In 5p. A shell may have gaps between its marks, so its centre is a mean and needn't be a level. Weight in a distant band can pull a mark far out, and the centre too.", "Densities of states are of both spins, and are converged to about 5%, except beside narrow peaks and in dips. Those at the Fermi level are averaged over about 0.1 eV, so beside a steep edge they take in its tail.", "The rest of the states lies in shells that aren't named, such as most elements' outer s, or in no orbital, as between the atoms. Most metals' empty p shells aren't projected on, so their neighbours' counts and shares take in part of that weight.", "The empty d shell of Ba is projected on for the shares, and not for the counts.", "The d shell of Ba is wide enough to take in part of the neighbours' states, so its weight at the Fermi level can be too high.", "These states are calculated without spin–orbit coupling, which would split Ba 5p and In 5p."], "caution": "The crystal's structure or ground state is in some doubt; see the notes after the results.", "structure": {"cell": {"a": 6.284, "b": 8.246, "c": 6.458}, "sites": [["Ba", "4d", 0.1414, 0.0866, 0.25], ["Pd", "4d", 0.368, 0.4718, 0.25], ["In", "4c", 0.5995, 0.25, 0]], "relaxed_in": "r²SCAN", "starting_structure": "a calculated one, made by putting other elements into a structure from the Materials Project or the Crystallography Open Database and relaxing it with the learned potential PET-OMat"}, "values": {"filled_shells": {"Ba 5p": {"electrons_per_atom": 5.9, "centre_eV": -14.08, "lower_mark_eV": -14.5, "upper_mark_eV": -13.7}, "Pd 4d": {"electrons_per_atom": 9.5, "centre_eV": -2.95, "lower_mark_eV": -3.7, "upper_mark_eV": -2.2}, "In 5s": {"electrons_per_atom": 1.4, "centre_eV": -5.5, "lower_mark_eV": -7.2, "upper_mark_eV": -1.5}, "In 5p": {"electrons_per_atom": 2.4, "centre_eV": -2.24, "lower_mark_eV": -6.4, "upper_mark_eV": -0.3}}, "states_at_the_fermi_level_per_eV_per_atom": 0.52, "mean_states_per_eV_per_atom_in_ranges_from_the_fermi_level": {"−1.5 to 0 eV": 0.44, "−0.3 to 0 eV": 0.51, "0 to 0.3 eV": 0.49, "0 to 1.5 eV": 0.7}, "shares_at_the_fermi_level_percent": {"In 5p": 39, "Ba 5d": 37, "Pd 4d": 9, "In 5s": 4, "the rest": 11}, "states_at_the_fermi_level_per_eV_per_atom_of_its_element": {"Ba 5d": 0.57, "Pd 4d": 0.15, "In 5s": 0.055, "In 5p": 0.61}}, "ground_state": {"method": "r²SCAN", "program": "our DFT code", "energy_above_hull_meV_per_atom": 37, "magnetic_order": "none"}, "notes_on_the_results": {"notes": ["Within 1.5 eV of the Fermi level the density of states, per eV and atom and averaged over about 0.1 eV, is highest (0.89) at +0.95 eV. Within 1.5 eV of the Fermi level it is lowest (0.35) at −0.70 eV.", "The remaining notes are on the crystal's structure and ground state.", "The crystal lies 37 meV per atom above another structure of this formula, one from Alexandria in space group C2/m."]}, "run_times": {"this_property": ["Our DFT code, r²SCAN single point with density of states, 2 runs (12 atoms, 180 k-points, 880-point k-mesh for the density of states): 25 s to 1.7 min each on 16 vCPUs.", "Of these, the runs added for the analysis of the shells (methods run: r²SCAN) used 27 vCPU-minutes.", "Of these, the runs added for the analysis of the Fermi level (methods run: r²SCAN) used 6.7 vCPU-minutes.", "A calculation may also rest on runs that weren't added for it."]}}